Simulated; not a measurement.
{"fragment": "SiH", "formula": "SiH", "face": "NiSi(111)", "about": "Part of a network of reactions for the thermal atomic layer deposition of NiSi on itself. The slab was cut from the crystal at rev-vdW-DF2's lattice (a = 5.156, b = 3.364, c = 5.600 Å), and is 8.2 Å thick, with its lowest 57% of atoms held and Ni and Si outermost. In rev-vdW-DF2 it had the lowest surface energy, by only 1 to 3%, of 39 endings of 9 low-index faces that aren't polar, each in its smallest cell, at chemical potentials midway between those of the film's equilibria with its two neighbouring solids. In rev-vdW-DF2's tests of this slab with Cl, CO and an adatom, a finer k-mesh than the energies' moved an energy of adsorption by up to 0.01 eV (0.8%), a wider cell (where the site was the same) by 0.009 eV (0.7%), and more held layers by 0.03 eV (2.3%), where the percentages are of those energies' mean size.", "method": "Plane-wave PAW DFT. rev-vdW-DF2 made the structures and vibrations, from starts that learned potentials proposed, and r²SCAN+rVV10, optB88-vdW and RPBE are single points on those structures. optB88-vdW is close kin to rev-vdW-DF2, so their agreement shows little, and RPBE has no dispersion, so it binds large fragments too weakly. A star marks what is adsorbed. Each fragment is alone in its cell on a clean face, where a film that grows is crowded and rough. Energies are electronic, with no zero-point energy unless they say so. The slab is Ni42Si48, with its lowest 51 atoms held, in a cell of 1.16 nm² by 25 Å, with a dipole correction. Its k-mesh is 2×2 shifted for structures and 3×3 shifted for energies, which are extrapolated from a Gaussian smearing of 0.2 eV. Each energy had a search for lower electronic states. rev-vdW-DF2's also tested for a magnet, and the other methods have spin only where it found one. Free molecules and solids were relaxed in rev-vdW-DF2 too, in cells and meshes of their own, and each method has one cutoff for them and the slab. Atoms count as bonded within 1.22 times the sum of their covalent radii plus 0.1 Å, and hollows of different stacking aren't told apart. Wavenumbers are with the slab held still, so by the reduced mass the stretch of a bond to one of its atoms is too low, by up to about half where that atom is much the lighter.", "search": "The learned potential PET-MAD relaxed 32 starts, which were made by docking it at random sites. It then tried 16 changes to the lowest. Another learned potential relaxed 48 more starts. DFT relaxed 2 of the proposed structures.", "known_errors": ["Against 9 binding energies of H, O and small molecules on Ru, Rh and Ir, derived from measurements, the mean absolute error was 0.33 eV (29% of the mean size) in rev-vdW-DF2, 0.49 (43%) in r²SCAN+rVV10, 0.33 (29%) in optB88-vdW and 0.29 (25%) in RPBE. In rev-vdW-DF2, all of them were too strong. RPBE's error is mostly that of NH₃ and two alkanes, which it binds too weakly or not at all. In rev-vdW-DF2, 7 differences between them of over 0.2 eV (0.61 on average) were 25% off, and 100% had the right sign. So rev-vdW-DF2 missed our pass mark (0.2 eV and 25%, with differences under 50% off and 85% right in sign). Trends between faces are barely tested. No measured case had a halogen, a precursor or a large ligand, or was on Mo or a compound.", "A random 75 early fragments were searched again, about three times as hard and from another seed. In rev-vdW-DF2 that found a state over 0.1 eV lower (3% of a mean formation energy) in 6 of them, by at most 0.8 eV. The larger ones among them had had about 50 to 65 starts on PET-MAD, where later ones have 112."], "formation_energy_eV": {"reaction": "SiH4(g) → SiH* + 1.5 H2(g)", "rev-vdW-DF2": -1.02, "r²SCAN+rVV10": -1.21, "optB88-vdW": -0.86, "RPBE": -0.75, "range": "0.46 eV, 48% of their mean size (0.35 eV without RPBE)", "signs": "agree"}, "in_rev-vdW-DF2": {"bonded": "Si to 2 Ni and 3 Si", "bonds_to_the_slab_Å": {"Si1–Si(s)": [2.37, 2.41, 2.43], "Si1–Ni(s)": [2.5, 2.61]}, "own_bonds_Å": {"Si1–H2": 1.5}, "bader_charge_e": 0.06, "bader_charges_e": {"Si1": 0.66, "H2": -0.6}, "work_function_eV": {"clean": 4.92, "with_it": 4.88}, "d_band_centre_of_the_bonded_atoms_when_clean_eV": -2.1, "largest_move_of_a_slab_atom_Å": 0.23, "wavenumbers_cm-1": "238 246 281 524 553 2076", "poses_and_their_eV_above_it_on_the_structures_mesh": [["Si to 2 Ni and 3 Si", 0.0], ["Si to 1 Ni and 3 Si", 0.35]], "structure_Å": "Si1 0.00 0.00 0.65; H2 -0.02 0.66 2.00; Ni(s) 1.28 0.83 -1.32; Si(s) -0.77 1.82 -0.73; Si(s) -1.05 -1.95 -0.18; Ni(s) -2.45 0.07 -0.24; Si(s) 2.18 -0.90 0.06"}, "run_times": ["a search for a fragment's poses with the learned potential PET-MAD (92 atoms): 118 s on 16 vCPUs (AMD EPYC).", "relaxations with a learned potential, and not DFT (92 atoms): 6 s on one shared H100.", "rev-vdW-DF2 relaxation of a slab, 3 runs (90 to 92 atoms): 40 to 74 s each on 16 vCPUs (AMD EPYC).", "rev-vdW-DF2 single point on a slab, with a search for lower electronic states, 3 runs (90 to 92 atoms): 27 to 344 s each on 16 vCPUs (AMD EPYC).", "r²SCAN+rVV10 single point on a slab, with a search for lower electronic states, 2 runs (90 to 92 atoms): 126 to 198 s each on 16 vCPUs (AMD EPYC).", "optB88-vdW single point on a slab, with a search for lower electronic states, 2 runs (90 to 92 atoms): 44 to 67 s each on 16 vCPUs (AMD EPYC).", "RPBE single point on a slab, with a search for lower electronic states, 2 runs (90 to 92 atoms): 29 to 49 s each on 16 vCPUs (AMD EPYC).", "rev-vdW-DF2 force constants of an adsorbate by finite differences in the DFT code (92 atoms): 224 s on 16 vCPUs (AMD EPYC)."]}